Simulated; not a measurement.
{"fragment": "H2", "formula": "H2", "covered_by": "O*, 12 in the cell, or 10.8 a nm²", "face": "Mo(321)", "about": "Part of a network of reactions for the thermal atomic layer deposition of Mo on itself. The slab was cut from the crystal at rev-vdW-DF2's lattice (a = 3.149 Å), and is 8.2 Å thick, with its lowest 45% of atoms held. It has narrow (110) terraces, between close-packed steps. In rev-vdW-DF2's tests of this slab with Cl, CO and an adatom, a finer k-mesh than the energies' moved an energy of adsorption by up to 0.02 eV (0.9%), a wider cell (where the site was the same) by 0.010 eV (0.5%), and more held layers by 0.007 eV (0.4%), where the percentages are of those energies' mean size.", "method": "Plane-wave PAW DFT in our DFT code. rev-vdW-DF2 made the structures and vibrations, from starts that learned potentials proposed, and r²SCAN+rVV10, optB88-vdW and RPBE are single points on those structures. optB88-vdW is close kin to rev-vdW-DF2, so their agreement shows little. RPBE has no dispersion, so it binds large fragments too weakly, to the slab and to each other. A star marks what is adsorbed. Energies are electronic, with no zero-point energy unless they say so. PET-MAD ran with D3 dispersion. The slab is Mo66, with its lowest 30 atoms held, in a cell of 1.11 nm² by 25 Å, with a dipole correction. Its k-mesh is 2×2 shifted for structures and 3×3 for energies, which are extrapolated from a Gaussian smearing of 0.2 eV. Each energy had a search for lower electronic states. rev-vdW-DF2's also tested for a magnet, and the other methods have spin only where it found one. In a bond or a structure the slab's atoms are marked (s) and the layer's (l), and z is from the slab's highest atom under the layer alone. Atoms count as bonded within 1.22 times the sum of their covalent radii plus 0.1 Å, and hollows of different stacking aren't told apart. Wavenumbers are with the slab held still, so by the reduced mass the stretch of a bond to one of its atoms is too low, by up to about half where that atom is much the lighter. The layer is held still too, so the stretch of a heavy atom's bond to one of its light atoms can be several times too low. The layer's copies are spectators, and whatever the equation names is added to them. Every structure has that same count, which stay whole on the slab but are arranged anew, and its energy is taken against the layer alone, as its own search arranged it, which needn't be the lowest way. What is added can squeeze the spectators into the rest of a small cell, which can cost more than on a wide face at this coverage. Only a metal atom that is added, bare or in a complex, may bond to spectators, and not if one of its ligands is their like. Any other bond to one counts as another species, and so as another step. Whether such a layer would form, or last at a process's temperature, isn't tested here.", "the_layer_alone_in_rev-vdW-DF2": {"copies_by_their_bonds": {"O to 3 Mo": 12}}, "known_errors": ["Against 9 binding energies of H, O and small molecules on Ru, Rh and Ir, derived from measurements, the mean absolute error was 0.33 eV (29% of the mean size) in rev-vdW-DF2, 0.49 (43%) in r²SCAN+rVV10, 0.33 (29%) in optB88-vdW and 0.29 (25%) in RPBE. In rev-vdW-DF2, all of them were too strong. RPBE's error is mostly that of NH₃ and two alkanes, which it binds too weakly or not at all. In rev-vdW-DF2, 7 differences between them of over 0.2 eV (0.61 on average) were 25% off, and 100% had the right sign. So rev-vdW-DF2 missed our pass mark (0.2 eV and 25%, with differences under 50% off and 85% right in sign). Trends between faces are barely tested. No measured case had a halogen, a precursor or a large ligand, or was on Mo or a compound.", "That check is of clean faces. Among spectators only two values were checked, water's binding among O on Ru and CO's barrier to burning among O on Rh (with 0.44 of a layer, against the measured 0.5), and the mean absolute error was 0.18 eV (20% of the mean size) in rev-vdW-DF2, 0.33 (37%) in r²SCAN+rVV10, 0.18 (21%) in optB88-vdW and 0.27 (30%) in RPBE. These are too few for a pass.", "A lower arrangement may exist. A fragment that is no step's reactant has seldom had such a start.", "Of 161 random states and tops on covered faces, a search twice as long from another seed found one lower by over 0.1 eV for 29 (18%), by 1.12 eV at most, and only a higher one for 25. It found one for 1 of the 2 that had none.", "In 14 random cases with no spin in the narrower cells, VASP's r²SCAN+rVV10 gave the saddles' heights over their two ends within 0.008 eV of this program's on average (1.0% of their mean size), and 0.04 eV at worst."], "search": "The learned potential PET-MAD relaxed 56 starts, and then 48 changes to the lowest. The starts brought the free molecule down onto the layer or into a hole in it, or took its poses from the clean face, so a lower form may lie behind a barrier. Some were set aside, as it broke up (2 starts). Another learned potential relaxed the lowest again. DFT relaxed 7 of the proposed structures. The given state is from one that was taken from the path of a step.", "reaction": "H2(g) → H2*", "its_energy_eV": {"covered": {"rev-vdW-DF2": -0.53, "r²SCAN+rVV10": -0.57, "optB88-vdW": -0.54, "RPBE": -0.15, "range": "0.42 eV, 94% of their mean size (0.04 eV without RPBE)", "signs": "agree"}}, "entrance": "PET-MAD pressed the molecule through the layer onto the slab and lifted it off in several ways, and DFT relaxed only the highest point of the lowest one or two, with the height of its centre held and springs that keep its bonds from stretching far, which can raise it. A point whose layer then moved by over 0.8 Å is passed over, so the easiest way in may be lower. It lay 3.6 Å from the slab, and at -0.33 eV against the free molecule in rev-vdW-DF2. So no clear barrier over the gas was seen, but the potential may hide one further in.", "in_rev-vdW-DF2": {"bonded": "H to 1 Mo (×2)", "bonds_to_the_slab_Å": {"H1–Mo(s)": [1.99], "H2–Mo(s)": [1.99]}, "own_bonds_Å": {"H1–H2": 0.81}, "bader_charge_e": 0.01, "bader_charges_e": {"H1": 0.0, "H2": 0.01}, "work_function_eV": {"the_layer_alone": 5.36, "with_it": 5.02}, "wavenumbers_cm-1": "313 434 516 770 1240 3358", "to_the_nearest_spectators_Å": ["H2–O(l) 2.15", "H1–O(l) 2.26", "H2–O(l) 2.35"], "structure_Å": "H1 0.00 0.00 0.73; H2 0.54 -0.60 0.79; Mo(s) 1.10 0.29 -0.89; O(l) -0.13 -2.58 0.30; O(l) -2.11 -0.69 0.30; O(l) 2.11 1.16 0.74"}, "notes": ["So that value says nothing of the layer's effect, and isn't given."], "run_times": ["a search for a fragment's layers with the learned potential PET-MAD (92 atoms): 1,956 s on 16 vCPUs (AMD EPYC).", "anneals by molecular dynamics, and relaxations with a learned potential, and not DFT (78 atoms): 146 s on one shared H100.", "relaxations with a learned potential, and not DFT, 2 runs (78 to 80 atoms): 1 to 2 s each on one shared H100.", "rev-vdW-DF2 relaxation of a slab in our DFT code, 11 runs (78 to 80 atoms): 67 to 313 s each on 16 vCPUs (AMD EPYC, Intel Xeon).", "rev-vdW-DF2 single point on a slab in our DFT code, with a search for lower electronic states, 4 runs (78 to 80 atoms): 26 to 505 s each on 16 vCPUs (AMD EPYC, Intel Xeon).", "a search for a fragment's poses with the learned potential PET-MAD (68 atoms): 191 s on 16 vCPUs (AMD EPYC).", "a search for a fragment's poses among spectators with the learned potential PET-MAD (80 atoms): 324 s on 16 vCPUs (AMD EPYC).", "r²SCAN+rVV10 single point on a slab in our DFT code, with a search for lower electronic states, 3 runs (78 to 80 atoms): 154 to 659 s each on 16 vCPUs (AMD EPYC, Intel Xeon).", "optB88-vdW single point on a slab in our DFT code, with a search for lower electronic states, 3 runs (78 to 80 atoms): 65 to 339 s each on 16 vCPUs (AMD EPYC, Intel Xeon).", "RPBE single point on a slab in our DFT code, with a search for lower electronic states, 3 runs (78 to 80 atoms): 58 to 74 s each on 16 vCPUs (AMD EPYC, Intel Xeon).", "rev-vdW-DF2 force constants of an adsorbate by finite differences in our DFT code (80 atoms): 191 s on 16 vCPUs (AMD EPYC).", "rev-vdW-DF2 relaxation with a molecule's height held in our DFT code, with the learned potential PET-MAD choosing the steps (80 atoms): 139 s on 16 vCPUs (AMD EPYC)."]}